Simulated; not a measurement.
{"property": "core-level binding energies and their shifts (XPS)", "surface": "bare Si₀.₅Ge₀.₅(100), with buckled dimers (p(2×2))", "species": "AlMe2(OiPr) (isopropoxodimethylaluminium), after a reaction on the surface. It is split into C4H10AlO (bonded to the surface's Ge and Si) and CH3 (bonded to the surface's Si). Within the adsorbate 1 Al–C bond opened.", "structure_from": "r²SCAN+rVV10 in our DFT code relaxed it, after a search with a learned potential. That search was for the whole adsorbate and met this product on the way, so other products may lie lower, and the barrier to it wasn't calculated. In that functional it lies at -3.31 eV from the clean slab and the free adsorbate.", "series": ["Core levels of the products of the adsorption of compounds of Al on bare Si₀.₅Ge₀.₅(100), with buckled dimers (p(2×2)), changing the ligands", "Core levels of the products of the adsorption of AlMe2(OiPr) on the bare (100) faces of group IV, changing the crystal", "Core levels of the products of the adsorption of AlMe2(OiPr) on Si₀.₅Ge₀.₅(100), changing how the surface is ended"], "slab": "The slab was cut from the bulk crystal, with 7 atomic layers and an H-capped back. The lowest 2 layers and their H are held. Here its cell has 28 Si, 28 Ge, 29 H, Al, 5 C and O in all, on 1.22 nm², which makes 0.82 of the added species per nm². The alloy is one random arrangement, with each layer half Ge and every dimer Si–Ge, whereas Ge gathers at a real face.", "definition": "A binding energy is the energy that takes one electron out of that atom's core shell, with the other electrons relaxed and the nuclei held, as in the main line of an X-ray photoelectron spectrum (XPS). It counts from the clean face's vacuum level, with the substrate's own lines held where they are on the clean face, as spectra are aligned in practice. A measured spectrum counts from the sample's Fermi level, and so lies several eV lower, so it's the distances between the lines here, the substrate's included, that compare with one. A shift is this line less the other, so that a positive one is a higher binding energy. Its initial-state part is the change in the depth of the shell's Kohn–Sham level without a hole, and its final-state part is the rest, which is negative where the hole is better screened. Satellites, multiplets and vibrations are left out.", "method": "Plane-wave PAW DFT in VASP 6.6.1, in r²SCAN, HSE06 and PBEsol, all on that one structure, with a cutoff of 450 eV, real-space projectors, Gaussian smearing of 0.05 eV, a shifted 2×2 mesh, and the Coulomb kernel cut off across the vacuum. The PAW files are Si_GW, Ge_d, H, Al_GW, C and O. Each energy is the difference of two self-consistent total energies, with and without the hole (ΔSCF). The hole is spherical and has no spin, and the rest of the core is frozen. The runs have no spin. The electron leaves the slab. Our own classical correction turns the thin slab, with a hole in every cell, into a thick solid with one hole. It treats the hole as a charge in a layered dielectric (after Komsa and Pasquarello, Phys. Rev. Lett. 110, 095505, 2013), whose permittivity is the slab's own answer to a field in r²SCAN. With a hole the bands' fillings are held, with few or no empty bands, so VASP's warnings of too few bands and of their order are expected. The energy is minimised until a step gains under 3 meV, or for at most 16 steps (twice, if those still gain over 30), in PBEsol from the ground state's orbitals, and then in each other functional from the last one's. That aims at the state which grows out of the ground state, though where the hole pulls an empty level down, electrons can drift into it. Ge's 3d shell is in the valence, so a hole in its 3p shell stands in for one in 3d. HSE06 took one point of that mesh, plus r²SCAN's change from there to the whole mesh. Charges are Bader's, from critic2, and count the hole's own. They're only a rough guide to a shift, since a hole makes its atom's basin swell, and the border between two atoms of one element moves easily. So a species' gain of Bader electrons overstates what the hole draws from the slab, most of all where its atom is bonded to the surface. A bond here is a distance within about 0.4 Å of the sum of two covalent radii. For H that is 0.3 Å, so a line's fragment may be named without an H that bridges to the surface.", "scale": "The calculation gives only differences, so each functional is made to match one measured line of each element, which no shift depends on: Al 2p3/2 at 72.7 eV from the Fermi level in aluminium (as given by Preobrajenski et al., 2021), with HSE06 made to match r²SCAN on AlCl3 gas instead; O 1s at 539.9 eV in H2O gas (as given by Ozaki et al., 2016); C 1s at 290.84 eV in CH4 gas (as given by Wang and Chong, 2025); Si 2p3/2 at 107.1 eV in SiH4 gas (our estimate from the 107.3 eV that Ozaki et al., 2016 give for Si 2p, which we take for the doublet's centre); Ge 3d5/2 at 36.85 eV in GeH4 gas (our estimate from the unresolved doublet's 36.9 eV in Perry and Jolly, 1973, on a later calibration). ", "known_errors": "Our lab check was on bare and ended faces of Si, Ge, diamond and SiC, small organic molecules on Si and Ge, and bare III–V faces. r²SCAN missed 31 measured shifts between two lines of one element in one sample by 0.12 eV on average, or 25% of their mean size (HSE06 by 0.12 eV and PBEsol by 0.14 eV), and by 0.6 at most, and had the right sign in 24 of the 25 of 0.2 eV or more. It missed 6 distances between lines of unlike elements by 0.17 eV on average, or 0.06% (HSE06 by 0.16 eV and PBEsol by 0.24 eV), and by 0.3 at most. In a change of those from one species or surface to another it missed by 0.23 eV, or 25% of the changes' mean size. That met our own marks. It had no case like this one, with such a species on this sort of substrate, so these values' errors may be larger. The scale of Al is set in a metallic crystal, and carries over to other materials less well. On such scales r²SCAN's binding energies of gases were off from measurements by -0.1 to +0.1 eV for Sn, -1.2 to -0.3 eV for Ti, -1.1 to -0.3 eV for Cr, +0.3 to +0.4 eV for Fe and +0.2 to +0.9 eV for Co (at most 0.3%), and no other element was tested. A distance between such a line and another element's has that error too, and shifts between like compounds should be surer. On the molecules by which we chose the PAW files, r²SCAN's shifts differed on average from those of all-electron PySCF, whose whole core relaxes, by 0.15 eV for Al (6%; 6 molecules; 0.09 eV in the final-state part alone), 0.03 eV for O (2%; 8 molecules; 0.05 eV in the final-state part alone), 0.05 eV for C (1%; 10 molecules; 0.03 eV in the final-state part alone), 0.18 eV for Si (7%; 6 molecules; 0.11 eV in the final-state part alone) and 0.04 eV for Ge (1%; 5 molecules; 0.10 eV in the final-state part alone). In tests on a few insulators and semiconductors, a line moved by 0.03 eV on average and 0.16 at most with the holes twice as far apart, at the same coverage (21 holes, in PBEsol); by 0.03 eV on average and 0.10 at most with a thicker slab (9 holes, in PBEsol); by 0.01 eV on average and 0.08 at most with a finer k-mesh (15 holes, in PBEsol); by 0.03 eV on average and 0.13 at most with a cutoff of 600 eV and exact projectors (9 holes, in r²SCAN). Between our thin slabs of one compound, the distance of the substrate's own lines from each other varies by up to about 0.4 eV (0.7 in SrTiO₃). No shift of a surface species from a free molecule was checked against measurements, and such a one also has the error of the face's vacuum level. The lines are for this coverage, and include the field of the species in the other cells. In three PBEsol tests outside metals, a quarter of the coverage moved a line by 0.14 to 0.37 eV, or 14 to 27% of the species' change to the vacuum level. A line also depends on its structure: bonds 0.02 Å shorter moved one molecule's Hf 4f by 0.22 eV.", "substrate": {"about": "Its own lines are of a hole on one atom near the clean slab's middle, which is only 4 Å under its outermost atoms, moved by their initial-state shifts to the mean of that element's atoms there.", "binding_energy_eV": {"Si 2p3/2": {"r²SCAN": 104.21, "HSE06": 104.23, "PBEsol": 104.29}, "Ge 3d5/2": {"r²SCAN": 33.92, "HSE06": 33.94, "PBEsol": 33.93}}, "standard_deviation_of_those_atoms'_levels_in_r²SCAN_eV": {"Si": 0.13, "Ge": 0.08}, "electronic_permittivity_in_the_slab's_middle_in_r²SCAN": 14.2, "change_of_the_vacuum_level_from_the_clean_face's_in_r²SCAN_eV": -1.13}, "lines": [{"line": "Al 2p3/2", "atom": "Al1", "which_is": "Al in C4H10AlO, bonded to O and C, and to Ge of the surface", "atoms_like_it_with_itself": 1, "bond_lengths_ang": {"O": [1.83], "C": [1.94], "surface Ge": [2.41]}, "height_over_the_clean_face's_outermost_heavy_atom_ang": 0.8, "binding_energy_eV": {"r²SCAN": 79.12, "HSE06": 79.12, "PBEsol": 78.91}, "shifts": [{"from": "free AlMe2(OiPr)'s Al bonded to O and 2 C", "eV": {"r²SCAN": -0.31, "HSE06": -0.31, "PBEsol": -0.46}, "initial-state_part_in_r²SCAN_eV": 2.44, "final-state_part_in_r²SCAN_eV": -2.75}], "in_r²SCAN": {"bader_charge_without_and_with_the_hole_e": [2.14, 1.44], "species'_gain_of_bader_electrons_with_the_hole": 1.32, "correction_for_the_hole's_images_already_included_eV": 2.43}}, {"line": "O 1s", "atom": "O2", "which_is": "O in C4H10AlO, bonded to C and Al, and to Si of the surface", "atoms_like_it_with_itself": 1, "bond_lengths_ang": {"C": [1.48], "Al": [1.83], "surface Si": [1.81]}, "height_over_the_clean_face's_outermost_heavy_atom_ang": 1.0, "binding_energy_eV": {"r²SCAN": 538.06, "HSE06": 538.0, "PBEsol": 538.02}, "shifts": [{"from": "free AlMe2(OiPr)'s O bonded to C and Al", "eV": {"r²SCAN": 1.27, "HSE06": 1.25, "PBEsol": 1.1}, "initial-state_part_in_r²SCAN_eV": 3.47, "final-state_part_in_r²SCAN_eV": -2.2}], "in_r²SCAN": {"bader_charge_without_and_with_the_hole_e": [-1.48, -0.9], "species'_gain_of_bader_electrons_with_the_hole": 0.28, "correction_for_the_hole's_images_already_included_eV": 2.59}}, {"line": "C 1s", "atom": "C3", "which_is": "C in CH3, bonded to 3 H, and to Si of the surface", "atoms_like_it_with_itself": 1, "bond_lengths_ang": {"H": [1.09, 1.09, 1.09], "surface Si": [1.89]}, "height_over_the_clean_face's_outermost_heavy_atom_ang": 1.3, "binding_energy_eV": {"r²SCAN": 288.95, "HSE06": 288.92, "PBEsol": 288.92}, "shifts": [{"from": "free AlMe2(OiPr)'s C bonded to 3 H and Al", "eV": {"r²SCAN": -0.63, "HSE06": -0.7, "PBEsol": -0.75}, "initial-state_part_in_r²SCAN_eV": 1.41, "final-state_part_in_r²SCAN_eV": -2.04}], "in_r²SCAN": {"bader_charge_without_and_with_the_hole_e": [-0.7, -1.39], "species'_gain_of_bader_electrons_with_the_hole": 0.25, "correction_for_the_hole's_images_already_included_eV": 2.59}}, {"line": "C 1s", "atom": "C4", "which_is": "C in C4H10AlO, bonded to 3 H and Al", "atoms_like_it_with_itself": 1, "bond_lengths_ang": {"H": [1.09, 1.09, 1.1], "Al": [1.94]}, "height_over_the_clean_face's_outermost_heavy_atom_ang": 1.7, "binding_energy_eV": {"r²SCAN": 288.87, "HSE06": 288.88, "PBEsol": 288.84}, "shifts": [{"from": "free AlMe2(OiPr)'s C bonded to 3 H and Al", "eV": {"r²SCAN": -0.71, "HSE06": -0.74, "PBEsol": -0.84}, "initial-state_part_in_r²SCAN_eV": 1.32, "final-state_part_in_r²SCAN_eV": -2.03}], "in_r²SCAN": {"bader_charge_without_and_with_the_hole_e": [-0.81, -1.44], "species'_gain_of_bader_electrons_with_the_hole": 0.31, "correction_for_the_hole's_images_already_included_eV": 2.67}}, {"line": "C 1s", "atom": "C5", "which_is": "C in C4H10AlO, bonded to H, O and 2 C", "atoms_like_it_with_itself": 1, "bond_lengths_ang": {"H": [1.1], "O": [1.48], "C": [1.51, 1.51]}, "height_over_the_clean_face's_outermost_heavy_atom_ang": 2.1, "doubt": "Its energy was slow to settle, probably as electrons drifted into a level that the hole pulls down. So every functional's value may include some or all of that transfer, and a measured line may be split, or lie higher. ", "binding_energy_eV": {"r²SCAN": 292.18, "HSE06": 292.24, "PBEsol": 292.06}, "shifts": [{"from": "free AlMe2(OiPr)'s C bonded to H, O and 2 C", "eV": {"r²SCAN": 0.28, "HSE06": 0.3, "PBEsol": 0.12}, "initial-state_part_in_r²SCAN_eV": 2.08, "final-state_part_in_r²SCAN_eV": -1.8}], "in_r²SCAN": {"bader_charge_without_and_with_the_hole_e": [0.41, -0.64], "species'_gain_of_bader_electrons_with_the_hole": 0.28, "correction_for_the_hole's_images_already_included_eV": 2.78}}, {"line": "C 1s", "atom": "C6", "which_is": "C in C4H10AlO, bonded to 3 H and C", "atoms_like_it_with_itself": 2, "bond_lengths_ang": {"H": [1.09, 1.09, 1.09], "C": [1.51]}, "height_over_the_clean_face's_outermost_heavy_atom_ang": 2.3, "binding_energy_eV": {"r²SCAN": 290.36, "HSE06": 290.33, "PBEsol": 290.25}, "shifts": [{"from": "free AlMe2(OiPr)'s C bonded to 3 H and C", "eV": {"r²SCAN": 0.07, "HSE06": 0.03, "PBEsol": -0.07}, "initial-state_part_in_r²SCAN_eV": 1.62, "final-state_part_in_r²SCAN_eV": -1.55}], "in_r²SCAN": {"bader_charge_without_and_with_the_hole_e": [-0.01, -1.13], "species'_gain_of_bader_electrons_with_the_hole": 0.18, "range_of_the_like_atoms'_initial-state_shifts_from_this_one_eV": [0.0, 0.31], "correction_for_the_hole's_images_already_included_eV": 2.85}}, {"line": "Si 2p3/2", "atom": "Si7", "which_is": "surface Si bonded to Si and 2 Ge, and to O of the species", "atoms_like_it_with_itself": 1, "bond_lengths_ang": {"Si": [2.38], "Ge": [2.42, 2.5], "species O": [1.81]}, "height_over_the_clean_face's_outermost_heavy_atom_ang": -0.6, "binding_energy_eV": {"r²SCAN": 105.11, "HSE06": 105.15, "PBEsol": 105.11}, "shifts": [{"from": "the substrate's own line", "eV": {"r²SCAN": 0.9, "HSE06": 0.93, "PBEsol": 0.82}, "initial-state_part_in_r²SCAN_eV": 0.75, "final-state_part_in_r²SCAN_eV": 0.15}], "in_r²SCAN": {"bader_charge_without_and_with_the_hole_e": [0.61, -0.08], "correction_for_the_hole's_images_already_included_eV": 2.34}}, {"line": "Ge 3d5/2", "atom": "Ge8", "which_is": "surface Ge bonded to 3 Si, and to Al of the species", "atoms_like_it_with_itself": 1, "bond_lengths_ang": {"Si": [2.42, 2.45, 2.55], "species Al": [2.41]}, "height_over_the_clean_face's_outermost_heavy_atom_ang": -0.3, "binding_energy_eV": {"r²SCAN": 33.92, "HSE06": 33.98, "PBEsol": 33.93}, "shifts": [{"from": "the substrate's own line", "eV": {"r²SCAN": 0.0, "HSE06": 0.04, "PBEsol": 0.0}, "initial-state_part_in_r²SCAN_eV": -0.03, "final-state_part_in_r²SCAN_eV": 0.03}], "in_r²SCAN": {"bader_charge_without_and_with_the_hole_e": [-0.82, -1.23], "correction_for_the_hole's_images_already_included_eV": 2.35}}, {"line": "Si 2p3/2", "atom": "Si9", "which_is": "surface Si bonded to 3 Ge, and to C of the species", "atoms_like_it_with_itself": 1, "bond_lengths_ang": {"Ge": [2.39, 2.39, 2.45], "species C": [1.89]}, "height_over_the_clean_face's_outermost_heavy_atom_ang": -0.4, "binding_energy_eV": {"r²SCAN": 104.41, "HSE06": 104.43, "PBEsol": 104.46}, "shifts": [{"from": "the substrate's own line", "eV": {"r²SCAN": 0.2, "HSE06": 0.21, "PBEsol": 0.17}, "initial-state_part_in_r²SCAN_eV": 0.03, "final-state_part_in_r²SCAN_eV": 0.17}], "in_r²SCAN": {"bader_charge_without_and_with_the_hole_e": [1.04, 0.01], "correction_for_the_hole's_images_already_included_eV": 2.35}}], "agreement_of_the_functionals": {"shifts_whose_sign_they_agree_on": 7, "shifts_whose_sign_they_disagree_on": 0, "other_shifts_within_0.1_eV_of_zero_in_one_or_more": 2, "their_mean_span": "0.12 eV, or 25% of the shifts' mean size"}, "clean_face's_top_atoms'_binding_energies_in_r²SCAN_eV": ["Ge bonded to Si and 2 Ge, 0.0 Å deep: 33.40", "Si bonded to 3 Ge, 0.9 Å deep: 104.36", "Ge bonded to 2 Si and Ge, 0.0 Å deep: 33.38", "Ge bonded to 3 Si, 0.1 Å deep: 33.32", "Si bonded to Si and 2 Ge, 0.9 Å deep: 104.31", "Si bonded to 2 Si and Ge, 0.9 Å deep: 104.28", "Ge bonded to Si and 3 Ge, 1.5 Å deep: 33.81", "Si bonded to Si and 3 Ge, 1.6 Å deep: 104.17"], "structure": {"about": "In Å, with z along the outward normal. The atoms with lines are numbered, and the rest of the species and the slab's nearest atoms follow.", "cell_ang": [[11.067, 0.0, 0.0], [0.0, 11.067, 0.0], [0.0, 0.0, 24.0]], "atoms": ["Al1 0.00 0.00 0.00", "O2 -0.74 -1.67 0.17", "C3 -6.75 -2.15 0.54", "C4 -0.97 1.42 0.90", "C5 -1.35 -2.33 1.34", "C6 -2.77 -1.83 1.49", "Si7 -0.56 -2.59 -1.38", "Ge8 2.14 0.12 -1.09", "Si9 -7.22 -1.63 -1.22", "H -0.79 1.36 1.98", "H -2.05 1.40 0.73", "H -0.58 2.39 0.56", "H -6.35 -1.30 1.10", "H -5.98 -2.93 0.49", "H -7.61 -2.56 1.07", "C -0.46 -2.09 2.54", "H -3.27 -2.39 2.29", "H -3.33 -1.99 0.57", "H -2.79 -0.77 1.74", "H -1.35 -3.40 1.09", "H 0.55 -2.46 2.35", "H -0.42 -1.03 2.79", "H -0.86 -2.62 3.41", "Si 0.28 -0.74 -2.62", "Ge -8.24 -3.41 -2.45", "Ge -5.43 -0.54 -2.37", "Ge -2.60 -3.54 -2.28", "Si 2.95 1.99 -2.39", "Ge 1.15 -4.31 -0.79", "Ge -4.41 1.22 -0.90", "Si -1.93 -6.90 -1.68", "Si -2.73 -8.94 -2.47", "Ge -1.25 -4.79 -3.91", "Si -9.48 -2.10 -4.01", "Ge -3.60 -5.34 -0.81"]}, "run_times": ["the ground state of a slab in VASP, in PBEsol and then r²SCAN, with its answer to a field (92 atoms): 880 s on 16 vCPUs (Intel Xeon).", "the ground state of a slab in VASP, in PBEsol and then r²SCAN and then HSE06 (92 atoms): 1,210 s on 16 vCPUs (Intel Xeon).", "a core hole of a slab in VASP, in PBEsol and then r²SCAN, 9 runs (92 atoms): 359 to 725 s each on 16 vCPUs (AMD EPYC, Intel Xeon).", "a core hole of a slab in VASP, in PBEsol and then r²SCAN and then HSE06, 9 runs (92 atoms): 760 to 1,360 s each on 16 vCPUs (AMD EPYC, Intel Xeon)."]}